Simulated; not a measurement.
{"formula": "MnCu5Al2", "space_group": "P4/mmm", "property": "plasma frequency and Fermi velocity", "method": {"name": "r²SCAN", "program": "The DFT code and BoltzTraP2 26.3.1", "known_error": "In our tests on 28 metals, its plasma frequencies missed the measured ones by 13% in the median and were mostly too high, most of all in the magnets Fe and FeSn, at 1.7 and 2.6 times the measured."}, "notes": ["BoltzTraP2 interpolated the bands from 654 irreducible k-points. The sums over the Fermi surface are at 300 K, without spin–orbit coupling. The plasma frequency is Drude's, unscreened. All electrons are taken to have one mean free path λ, which isn't calculated. Correlations that make electrons heavier are left out.", "These are the figures of the magnetic order that is given, and can change much with that order.", "The remaining notes are on the crystal's structure and ground state.", "r²SCAN can give a metal moments that are too large, or that the real one lacks, and can choose the wrong order."], "caution": "The crystal's structure or ground state is in some doubt; see the notes after the results.", "values": {"plasma_frequency_eV": 5.6, "rms_fermi_velocity_1e5_m_per_s": 7.62, "resistivity_times_mean_free_path_1e-16_ohm_m2": 12.8, "lowest_plasma_frequency_eV": 3.89, "highest_plasma_frequency_eV": 6.29, "resistivity_times_mean_free_path_along_best_axis_1e-16_ohm_m2": 10.2, "resistivity_times_mean_free_path_along_worst_axis_1e-16_ohm_m2": 25.1}, "structure": {"cell": {"a": 4.161, "c": 5.784}, "sites": [["Mn", "1a", 0, 0, 0], ["Cu", "1d", 0.5, 0.5, 0.5], ["Cu", "4i", 0, 0.5, 0.2555], ["Al", "1b", 0, 0, 0.5], ["Al", "1c", 0.5, 0.5, 0]], "relaxed_in": "r²SCAN", "starting_structure": "a calculated one from the Open Quantum Materials Database"}, "ground_state": {"method": "r²SCAN", "program": "dft", "energy_above_hull_meV_per_atom": 24, "magnetic_order": "antiferromagnetic"}, "notes_on_the_results": {"notes": ["The plasma frequency is 6.29 eV in the ab plane and 3.89 along c, with a root mean square of 5.60. On their own k-mesh, these sums have 0.26 states per eV and atom at the Fermi level.", "The resistivity times λ is 10.2 × 10⁻¹⁶ Ω m² in the ab plane and 25.1 along c, with a harmonic mean of 12.8.", "The remaining notes are on the crystal's structure and ground state.", "Against the structure on which the magnetic orders were first compared, the lowest one's relaxation strains the crystal by up to 1.2%."]}, "run_times": {"this_property": ["r²SCAN single point with band energies, 12 runs (16 atoms, 432 k-points, spin-polarised): from 20 s (bands at 50 k-points) to 50 s (bands at 270 k-points) on 16 vCPUs (AMD EPYC), summing to 7.7 min.", "BoltzTraP2, band interpolation and Boltzmann transport, 4 runs (16 atoms, 18 bands): from 13 s (50 irreducible k-points) to 20 s (654 irreducible k-points) on 4 vCPUs (AMD EPYC), summing to 62 s.", "Together these used 2.1 vCPU-hours."]}}